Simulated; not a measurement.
{"formula": "Bi2Mo2O9", "space_group": "P2_1/c", "property": "the optical frequencies, with the atoms that move in each", "method": {"name": "lattice dynamics at Γ, starting from the crystal as relaxed in PBE+D3", "program": "our DFT code", "run_in": "PBE+D3", "as_run": ["Our DFT code calculated the vibrations at Γ by perturbation theory in PBE+D3, for the relaxed crystal."], "in_general": "The harmonic frequencies at the zone centre of the primitive cell are calculated in the ground state's own method and magnetic order, for a metal or an insulator. They leave out the longitudinal shift, anharmonicity and the rest of the zone, so they can't show that a crystal is stable. Against 15 or more crystals' measurements, r²SCAN's and HSE06's highest frequency was typically 2 or 3% off, more if soft. Our DFT code gives the force constants, or VASP the forces on displaced atoms, from which our own scripts take them. The scripts impose the crystal's symmetry and the acoustic sum rule, and find the modes."}, "notes": ["Our DFT code calculated the vibrations at Γ by perturbation theory in PBE+D3, for the relaxed crystal."], "caution": "Some of these results are doubtful; see the notes after them.", "values": {"lowest_optical_vibration_at_Γ_in_cm⁻¹": 38, "highest_vibration_at_Γ_without_the_longitudinal_shift_in_cm⁻¹": 897}, "structure": {"cell": {"a": 11.899, "b": 10.851, "c": 16.863, "beta": 134.65}, "sites": [["Bi", "4e", 0.0033, 0.1235, 0.2446], ["Bi", "4e", 0.3381, 0.6236, 0.2525], ["Bi", "4e", 0.3456, 0.6223, 0.6025], ["Bi", "4e", 0.3561, 0.12, 0.5997], ["Mo", "4e", 0.0039, 0.6249, 0.9206], ["Mo", "4e", 0.0056, 0.628, 0.5882], ["Mo", "4e", 0.3287, 0.6234, 0.9177], ["Mo", "4e", 0.3363, 0.1308, 0.9192], ["O", "4e", 0.0839, 0.2409, 0.6815], ["O", "4e", 0.0844, 0.5056, 0.9005], ["O", "4e", 0.0944, 0.0068, 0.9075], ["O", "4e", 0.0967, 0.7447, 0.694], ["O", "4e", 0.1395, 0.2038, 0.0388], ["O", "4e", 0.1497, 0.0537, 0.5989], ["O", "4e", 0.1566, 0.5638, 0.6019], ["O", "4e", 0.1678, 0.6887, 0.0569], ["O", "4e", 0.2077, 0.5136, 0.8088], ["O", "4e", 0.2164, 0.2519, 0.8998], ["O", "4e", 0.2186, 0.7447, 0.9093], ["O", "4e", 0.2227, 0.01, 0.8194], ["O", "4e", 0.4322, 0.5462, 0.0449], ["O", "4e", 0.4445, 0.064, 0.0546], ["O", "4e", 0.454, 0.6937, 0.906], ["O", "4e", 0.456, 0.1877, 0.9018], ["O", "4e", 0.4696, 0.7373, 0.7526], ["O", "4e", 0.4746, 0.0056, 0.7483]], "relaxed_in": "PBE+D3", "starting_structure": "a measured one from the Crystallography Open Database"}, "notes_on_the_results": {"notes": ["Optical vibrations at Γ in cm⁻¹, each with the element that has the largest share of its kinetic energy: 38 (93% Bi), 39 (77% Bi), 41 (76% Bi), 43 (74% Bi), 44 (80% Bi), 44 (81% Bi), 45 (86% Bi), 45 (75% Bi), 47 (83% Bi), 47 (78% Bi), 48 (84% Bi), 53 (77% Bi), 53 (74% Bi), 55 (72% Bi), 55 (80% Bi), 56 (44% Mo), 60 (61% Bi), 61 (72% Bi), 61 (77% Bi), 63 (45% Mo), 63 (52% Bi), 63 (75% Bi), 64 (60% Bi), 66 (36% Bi), 67 (54% Bi), 67 (68% Bi), 67 (78% Bi), 70 (42% Mo), 70 (62% Bi), 70 (62% Bi), 73 (65% Bi), 74 (75% Bi), 75 (38% Mo), 75 (50% Bi), 75 (65% Bi), 75 (38% Bi), 77 (45% Bi), 77 (52% Bi), 79 (42% Bi), 80 (77% Bi), 82 (61% Bi), 82 (40% Mo), 83 (52% Bi), 83 (44% Bi), 83 (46% Mo), 85 (37% Mo), 85 (44% Mo), 87 (36% Mo), 87 (39% Bi), 87 (48% Mo), 89 (40% Bi), 92 (41% Mo), 93 (55% Mo), 93 (42% Bi), 94 (47% Bi), 97 (39% O), 98 (44% Mo), 99 (44% Bi), 100 (36% Bi), 101 (36% Mo), 101 (46% Bi), 102 (42% Bi), 103 (43% O), 103 (63% O), 104 (43% Mo), 106 (39% O), 107 (46% Mo), 108 (43% Mo), 109 (46% Mo), 111 (42% O), 111 (40% Bi), 113 (40% Mo), 115 (38% Mo), 116 (51% Bi), 116 (44% Mo), 117 (45% Mo), 119 (35% Mo), 120 (43% O), 120 (47% Mo), 121 (39% O), 122 (58% Bi), 124 (45% O), 124 (47% O), 128 (47% Bi), 128 (45% Mo), 129 (48% Mo), 132 (42% Mo), 133 (38% Mo), 134 (46% O), 135 (59% O), 136 (46% O), 137 (51% O), 141 (42% Mo), 142 (47% O), 145 (49% O), 145 (56% O), 147 (77% O), 150 (58% O), 156 (85% O), 158 (79% O), 158 (89% O), 161 (68% O), 162 (87% O), 163 (77% O), 164 (89% O), 167 (82% O), 169 (82% O), 170 (69% O), 172 (86% O), 172 (82% O), 173 (88% O), 174 (76% O), 176 (81% O), 177 (83% O), 178 (86% O), 179 (78% O), 180 (88% O), 183 (93% O), 186 (81% O), 187 (87% O), 188 (78% O), 189 (94% O), 193 (86% O), 193 (85% O), 194 (85% O), 196 (91% O), 196 (88% O), 197 (89% O), 202 (91% O), 205 (92% O), 205 (85% O), 208 (89% O), 208 (84% O), 212 (88% O), 213 (91% O), 215 (92% O), 217 (82% O), 218 (84% O), 226 (91% O), 228 (87% O), 233 (90% O), 234 (83% O), 236 (84% O), 238 (91% O), 244 (86% O), 244 (91% O), 250 (90% O), 254 (87% O), 255 (89% O), 255 (89% O), 256 (92% O), 257 (89% O), 259 (91% O), 261 (89% O), 272 (83% O), 274 (96% O), 275 (91% O), 279 (93% O), 280 (95% O), 281 (95% O), 283 (84% O), 287 (87% O), 287 (88% O), 288 (92% O), 291 (98% O), 293 (91% O), 293 (98% O), 293 (98% O), 294 (94% O), 298 (88% O), 299 (94% O), 299 (85% O), 304 (94% O), 304 (96% O), 307 (95% O), 308 (95% O), 310 (92% O), 311 (95% O), 313 (99% O), 318 (94% O), 319 (96% O), 319 (92% O), 322 (95% O), 326 (96% O), 327 (95% O), 329 (96% O), 330 (97% O), 332 (97% O), 332 (98% O), 334 (98% O), 336 (99% O), 336 (95% O), 338 (95% O), 340 (98% O), 345 (97% O), 348 (95% O), 349 (92% O), 350 (97% O), 352 (92% O), 352 (93% O), 353 (95% O), 353 (95% O), 355 (97% O), 357 (95% O), 357 (94% O), 358 (95% O), 358 (94% O), 359 (94% O), 362 (94% O), 364 (93% O), 364 (95% O), 365 (94% O), 366 (94% O), 369 (96% O), 372 (94% O), 372 (96% O), 373 (95% O), 375 (93% O), 376 (94% O), 376 (92% O), 376 (87% O), 376 (96% O), 382 (90% O), 382 (99% O), 383 (89% O), 383 (89% O), 385 (92% O), 385 (94% O), 391 (91% O), 407 (99% O), 408 (98% O), 412 (98% O), 412 (98% O), 428 (98% O), 430 (97% O), 447 (92% O), 447 (92% O), 452 (93% O), 487 (94% O), 493 (95% O), 507 (95% O), 558 (98% O), 560 (98% O), 579 (97% O), 582 (97% O), 696 (78% O), 697 (77% O), 703 (78% O), 704 (76% O), 706 (76% O), 710 (78% O), 713 (78% O), 715 (79% O), 717 (79% O), 718 (79% O), 719 (78% O), 721 (78% O), 730 (78% O), 738 (77% O), 738 (79% O), 743 (78% O), 744 (77% O), 744 (79% O), 744 (79% O), 745 (76% O), 747 (77% O), 749 (78% O), 750 (80% O), 754 (78% O), 755 (79% O), 760 (81% O), 764 (78% O), 764 (79% O), 767 (80% O), 768 (79% O), 777 (80% O), 777 (79% O), 783 (80% O), 785 (79% O), 791 (80% O), 792 (80% O), 793 (81% O), 802 (81% O), 807 (82% O), 810 (81% O), 816 (84% O), 824 (85% O), 833 (85% O), 836 (85% O), 844 (89% O), 855 (94% O), 862 (91% O), 862 (93% O), 870 (98% O), 870 (99% O), 870 (98% O), 873 (93% O), 874 (98% O), 875 (97% O), 877 (97% O), 877 (96% O), 879 (94% O), 880 (93% O), 882 (94% O), 892 (92% O), 893 (90% O), 893 (90% O), 895 (90% O), 897 (85% O). In a polar crystal these are the transverse frequencies.", "Each element's frequency in cm⁻¹, if one of its atoms moved in every primitive cell, all in step, with the other atoms held, as a root mean square over sites and directions: Bi 110, Mo 385 and O 473. The root mean square of all the frequencies at Γ, with the three acoustic ones as zero, is 423 cm⁻¹."], "on_the_method": {"caveats": ["D3's coefficients change steeply with this crystal's size, which may have given it a false cell, energy, modulus or magnetic order."]}}, "run_times": {"this_calculation": ["Our DFT code, PBE+D3 DFPT Γ-point phonons with their ground state (104 atoms, 12 k-points): 14 h on 16 vCPUs (Intel Xeon)."]}}